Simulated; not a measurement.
{"formula": "Ni4Pd2Pt3", "space_group": "C2/m", "property": "magnetic ground state among collinear orders", "method": {"name": "r²SCAN", "program": "dft", "known_error": "On metals of V to Ni other than oxides and halides in our tests, it told rightly whether a magnet has a net moment or is an antiferromagnet in 82 of 96, made strong magnets' net moments 14% too large on average, and gave moments to 13 of 22 that have no magnetic order. Its competing phases and elements may have used any of our builds. Put on one zero, their energies agreed within 0.13 meV per atom in nine of ten, but about one magnetic run in fifty ended in another state."}, "notes": ["The moments are spins alone, and a site's is that within a sphere whose radius is about 0.4 of its atom's shortest bond.", "A label such as Ni1 counts that element's sites, in the structure's order.", "The values with spin–orbit coupling rest on a further run, with no atom moved and the spins started along c. All the others leave it out.", "Moments that are too large can reverse the polarisation's sign, as they do in iron.", "In our tests r²SCAN made most magnetic metals' net moments too large, a few by over half. A weak moment can be several times too large, and even a large one may not be real."], "caution": "Some of these results are doubtful; see the notes after them.", "values": {"magnetic_order": "ferromagnetic", "kind_of_order_is_decided_in_this_method": true, "net_moment_μB_per_formula_unit": 5.25, "magnetisation_T": 0.51, "site_moments_μB": {"Ni1": 0.98, "Ni2": 1.02, "Pd": 0.29, "Pt1": 0.36, "Pt2": 0.34}, "spin_polarisation_at_fermi_level_percent": -66, "with_spin_orbit": {"sizes_of_spin_moments_μB": {"Ni": 0.98, "Pd": 0.29, "Pt": 0.33}, "net_spin_moment_μB_per_formula_unit": 5.13}, "without_it_on_the_same_k_points": {"sizes_of_spin_moments_μB": {"Ni": 1.01, "Pd": 0.3, "Pt": 0.35}, "net_spin_moment_μB_per_formula_unit": 5.3}, "list_of_orders": [{"order": "parallel spins", "energy_meV_per_magnetic_atom": 0}, {"order": "spins opposed in none of the Ni2–Ni2 pairs at 2.60 Å, none of the Ni1–Ni2 pairs at 2.62 Å and all of the Ni1–Ni1 pairs at 2.71 Å", "energy_meV_per_magnetic_atom": 42}, {"order": "spins opposed in all of the Ni2–Ni2 pairs at 2.60 Å, all of the Ni1–Ni2 pairs at 2.62 Å and none of the Ni1–Ni1 pairs at 2.71 Å (0.2 μB on Pt)", "energy_meV_per_magnetic_atom": 61}]}, "structure": {"cell": {"a": 11.199, "b": 3.747, "c": 6.027, "beta": 107.87}, "sites": [["Ni", "4i", 0.1105, 0, 0.6742], ["Ni", "4i", 0.3298, 0, 0.9948], ["Pd", "4i", 0.2294, 0, 0.3234], ["Pt", "2a", 0, 0, 0], ["Pt", "4i", 0.4497, 0, 0.6699]], "relaxed_in": "r²SCAN", "starting_structure": "a calculated one from the Alexandria database"}, "ground_state": {"method": "r²SCAN", "program": "dft", "energy_above_hull_meV_per_atom": 59}, "notes_on_the_results": {"notes": ["By their coarse meshes of k-points, the list's energies can be several meV off.", "The polarisation is averaged over about 0.1 eV, and is negative since it favours the minority spin.", "This is the lowest state found from 28 collinear starts. The list's distances and energies, per Ni, are from rougher runs with fewer k-points, on the structure relaxed from parallel spins. With the two compared states relaxed and with the full k-points, the best other state lies 41 meV per Ni higher. The list leaves out further states, from +63 up."]}}